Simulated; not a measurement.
{"formula": "Y3Mg3CuAuZn", "space_group": "P-6", "property": "optical response and colour of a metal", "method": {"name": "r²SCAN", "program": "dft", "known_error": "In our tests on 21 metals, its reflectance near 633 nm missed the measured one by 4 percentage points in the median, but by 19 to 28 in copper, TiN and AuAl₂, and in an earlier test by 38 in VN."}, "notes": ["The spectrum is that of independent particles, without local fields or spin–orbit coupling. The free electrons' damping isn't calculated, but taken as 0.1 eV. The transitions between bands are smeared by 0.1 eV, and their lifetimes, which would smooth peaks and dips, are left out.", "A reflectance is a flat surface's at normal incidence, and the colour is that of its mirror reflection in daylight. They and ε are means over polarisations. The film is free-standing and has that mean ε, and the sunlight is AM1.5G. The sphere is far smaller than the wavelength, and a value for a range is a mean over photon energy.", "The lowest plasmon is taken as the first energy at which ε₁ rises through zero with an ε₂ under 2, or under 5 if that zero is sharp. The strongest peak of energy loss can lie far higher."], "structure": {"cell": {"a": 7.555, "c": 4.048}, "sites": [["Y", "3j", 0.0039, 0.4121, 0], ["Mg", "3k", 0.2406, 0.2388, 0.5], ["Cu", "1a", 0, 0, 0], ["Au", "1d", "1/3", "2/3", 0.5], ["Zn", "1f", "2/3", "1/3", 0.5]], "relaxed_in": "r²SCAN", "starting_structure": "a calculated one from the Open Quantum Materials Database"}, "values": {"unscreened_plasma_energy_of_free_electrons_eV": 3.79, "least_unscreened_plasma_energy_over_polarisations_eV": 3.13, "polarisation_of_plasmon_and_onset": "along c", "lowest_plasmon_eV": 3.98, "interband_onset_eV": null, "width_of_clear_window_above_plasmon_eV": 0.0, "reflectance_percent": {"450 nm": 55, "550 nm": 67, "633 nm": 67, "650 nm": 67}, "permittivity_at_633_nm": {"ε1": -11, "ε2": 18}, "interband_ε2": {"0.5 eV": 69, "0.75 eV": 46, "1 eV": 30, "1.25 eV": 25, "1.5 eV": 23, "2 eV": 17, "3 eV": 7.8, "5 eV": 6.7}, "plasmonic_quality_−ε1/ε2_at_633_nm": 0.63, "colour_CIELAB": {"L*": 85, "a*": -3, "b*": 9, "C*": 9}, "sunlight_absorbed_by_an_opaque_piece_percent": 35, "daylight_through_a_10_nm_film_percent": 29, "width_of_hyperbolic_range_eV": 0.0, "absorption_of_a_small_sphere_in_water_um2_per_um3": {"400 to 700 nm": 24, "700 to 1350 nm": 5.3}, "mean_interband_ε2_from_800_to_2500_nm": 35}, "ground_state": {"method": "r²SCAN", "program": "dft", "energy_above_hull_meV_per_atom": 2, "magnetic_order": "none"}, "notes_on_the_results": {"notes": ["The DFT code found the electrons' ground state again for the spectrum, with its own PAW datasets, at the structure that an earlier build had relaxed. The spectrum's ε₁ includes, at each photon energy, the part from the empty bands above those that are summed, and from the atoms' cores where their datasets allow that.", "The free electrons' plasma energy is 3.79 eV (3.1 across c and 4.8 along c). The plasmon is given for light polarised along c, where the crystal conducts best. With the transitions between bands, the lowest plasmon lies at 3.98 eV, where that polarisation's ε₁ rises through zero and ε₂, with the free electrons' part, is 3.6. With such a loss a zero counts only if its width is under a fifth of its energy, and this one's width is 0.76 eV. By axis, the lowest plasmons are: none under 8 eV (a zero at 4.02 eV is too damped) across c and 3.98 eV along c.", "Up to 8 eV, the mean ε₂ of the transitions between bands has a local peak of 6.8 at 4.8 eV. For light polarised along c, the ε₂ of the transitions between bands is already over 1 at 0.3 eV, the lowest energy that is looked at, so no onset is given. It is over 1 at the plasmon, so no clear window, in which it would stay under 1, opens there.", "Between 0.5 and 5 eV, a small sphere of it in water absorbs with its most prominent peak at 3.67 eV, where its cross-section for each volume is 101 μm² per μm³ and ε is −2.7 + 3.4i for the polarisation that absorbs most. The sphere's plasmon needs ε₁ near −3.5 and a small ε₂.", "From 4.66 eV to 4.83 eV, ε₁ is negative for one polarisation and positive for another. But to count as hyperbolic it has to be larger in size than ε₂ in both, and no such range is 0.05 eV wide. Within that stretch it comes nearest at 4.75 eV, where ε is −0.45 + 6.4i across c and 0.60 + 7.8i along c."]}, "run_times": {"this_property": ["r²SCAN single point with independent-particle optics (9 atoms, 396 k-points, 74 empty bands, k·p interpolation between the k-points): 1.8 min on 16 vCPUs (Intel Xeon)."]}}